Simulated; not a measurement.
{"formula": "La2AuGa10", "space_group": "I4/mmm", "property": "optical response and colour of a metal", "method": {"name": "r²SCAN", "program": "dft", "known_error": "In our tests on 21 metals, its reflectance near 633 nm missed the measured one by 4 percentage points in the median, but by 19 to 28 in copper, TiN and AuAl₂, and in an earlier test by 38 in VN."}, "notes": ["The spectrum is that of independent particles, without local fields or spin–orbit coupling. The free electrons' damping isn't calculated, but taken as 0.1 eV. The transitions between bands are smeared by 0.1 eV, and their lifetimes, which would smooth peaks and dips, are left out.", "A reflectance is a flat surface's at normal incidence, and the colour is that of its mirror reflection in daylight. They and ε are means over polarisations. The film is free-standing and has that mean ε, and the sunlight is AM1.5G. The sphere is far smaller than the wavelength, and a value for a range is a mean over photon energy. The dip is the lowest clear local minimum from 390 to 750 nm, and its place is only rough.", "r²SCAN misplaces the f levels of La, so the transitions from or to them are unreliable.", "The lowest plasmon is taken as the first energy at which ε₁ rises through zero with an ε₂ under 2, or under 5 if that zero is sharp. The strongest peak of energy loss can lie far higher. Over 8 eV ε₁ often grazes zero, so the plasmon can be many eV wide, and another zero could have counted. Its energy hasn't been tested against measurement."], "structure": {"cell": {"a": 4.501, "c": 25.668}, "sites": [["La", "4e", 0, 0, 0.1477], ["Au", "2a", 0, 0, 0], ["Ga", "4d", 0, 0.5, 0.25], ["Ga", "4e", 0, 0, 0.3012], ["Ga", "4e", 0, 0, 0.3965], ["Ga", "8g", 0, 0.5, 0.0531]], "relaxed_in": "r²SCAN", "starting_structure": "a guess, made by putting other elements into another crystal's structure, and relaxing or resizing it with learned potentials"}, "values": {"unscreened_plasma_energy_of_free_electrons_eV": 4.37, "least_unscreened_plasma_energy_over_polarisations_eV": 1.97, "polarisation_of_plasmon_and_onset": "across c", "lowest_plasmon_eV": 13.49, "interband_onset_eV": null, "reflectance_percent": {"450 nm": 64, "550 nm": 61, "633 nm": 63, "650 nm": 63}, "permittivity_at_633_nm": {"ε1": -3.6, "ε2": 30}, "dip_in_reflectance": {"wavelength_nm": 560, "reflectance_percent": 61}, "interband_ε2": {"0.5 eV": 95, "0.75 eV": 46, "1 eV": 34, "1.25 eV": 36, "1.5 eV": 34, "2 eV": 29, "3 eV": 19, "5 eV": 6.0}, "plasmonic_quality_−ε1/ε2_at_633_nm": 0.12, "colour_CIELAB": {"L*": 83, "a*": 1, "b*": -2, "C*": 2}, "sunlight_absorbed_by_an_opaque_piece_percent": 35, "daylight_through_a_10_nm_film_percent": 15, "width_of_hyperbolic_range_eV": 0.0, "absorption_of_a_small_sphere_in_water_um2_per_um3": {"400 to 700 nm": 10, "700 to 1350 nm": 3.6}, "mean_interband_ε2_from_800_to_2500_nm": 44}, "ground_state": {"method": "r²SCAN", "program": "dft", "energy_above_hull_meV_per_atom": 0, "magnetic_order": "none"}, "notes_on_the_results": {"notes": ["The free electrons' plasma energy is 4.37 eV (5.2 across c and 2.0 along c). The plasmon is given for light polarised across c, where the crystal conducts best. With the transitions between bands, the lowest plasmon lies at 13.49 eV, where that polarisation's ε₁ rises through zero and ε₂, with the free electrons' part, is 0.35.", "For light polarised across c, the ε₂ of the transitions between bands is already over 1 at 0.3 eV, the lowest energy that is looked at, so no onset is given. A clear window, in which it stays under 1 just above the plasmon, is looked for only where the plasmon lies under 5 eV.", "At 633 nm, by axis, ε is −7.2 + 28i across c and 3.5 + 33i along c. Depending on the polarisation, it reflects 64% across c and 60% along c, a contrast of 4 points.", "The absorption of a small sphere of it in water has no strong, clear peak between 0.5 and 5 eV, but rises to 78 μm² per μm³ by 5 eV. The sphere's plasmon needs ε₁ near −3.5 and a small ε₂.", "From 0.63 eV to 2.39 eV, ε₁ is negative for one polarisation and positive for another, and that is the widest of several such stretches. But to count as hyperbolic it has to be larger in size than ε₂ in both, and no such range is 0.05 eV wide. Within that stretch it comes nearest at 0.94 eV, where ε is −25 + 38i across c and 19 + 29i along c."]}, "run_times": {"this_property": ["r²SCAN single point with independent-particle optics (13 atoms, 256 k-points, 128-point k-mesh for the optics, 187 bands, k·p interpolation between the k-points): 2.4 min on 4 vCPUs (AMD EPYC)."]}}